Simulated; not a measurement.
{"material": "amorphous SiO₂/largely crystalline HfO₂ with an oxide layer of 50% Ba and 50% In, at 3.6×10¹⁴ cations/cm²", "family": "thinner and thicker dipole layers between amorphous silica and largely crystalline hafnia", "design": {"dopant": "Ba", "codopant": "In", "share": 50, "cations": 4}, "added_cations_1e14_per_cm2": {"Ba": 1.81, "In": 1.81}, "method": "Learned potentials made this structure. NEP89 quenched the two films, and PET-MAD relaxed them, and then, with every mass set to 25 u, melted the middle of the stack at 5000 K, held it at 3200 K for 4.5 ps, cooled it to 1400 K in 9 ps and then to 100 K, and relaxed it. r²SCAN at 500 eV (PAW, Γ point, dipole correction) then relaxed it for up to 12 steps, towards 0.12 eV/Å. Atoms tagged 0 stayed where the potentials put them, and those tagged 2 moved as one body. The undoped stacks' and crystalline oxides' values were calculated beforehand in the DFT code, with the same PAW files. A threshold shift is the vacuum step of a blank, which is the same stack with a layer of HfO₂, less this stack's. The blank's layer has as many cations as this one. What HSE06 adds to the blank is taken from a blank with eight. No cell was tested for whether bonds still join the silica to the hafnia.", "check_against_measurements": "At this dose the method failed its check. With La, Al and Y, mean shifts from the blank were 0.165 V off, where predicting no shift gives 0.166, though the three came out in the measured order. From the stack with no layer, which wasn't the check's zero, they were 0.05 V off. The measured values were interpolated or scaled from other doses, and the other elements and quantities are unchecked at this one. No measured shift was compared for Ba. No measured shift was compared for In.", "limits": "There is no silicon channel, gate metal or fixed charge, and the layer was put at the interface by hand. The potentials have no explicit long-range electrostatics. PET-MAD's energies favour large dipoles more than r²SCAN's do, so it probably exaggerates differences between layers. The slab's free faces can set its gap. The melt's height is fixed by an assumed volume for each oxide, which the added thickness mostly repeats.", "note": "This is one small glass. Its step scatters from glass to glass by 0.6 to 1.2 V, depending on the layer, so only the mean of many is a prediction. A state's shares are as the DFT code divides it among the atoms, and another division would give other shares.", "zero_of_the_shifts": "The blank only adds HfO₂ to HfO₂, which should shift nothing, yet its vacuum step lies 0.21 ± 0.05 V from that of the stack with no layer, for an unknown cause. So the zero of these shifts is unsure by about that much, and those from the blank were mostly more negative than the measured ones.", "threshold_shift_of_all_cells_V": {"mean": -0.468, "standard_error": 0.082, "cells": 128, "mean_from_the_stack_with_no_layer": -0.255}, "r2SCAN": {"vacuum_step_hafnia_less_silica_eV": -1.496, "slab_gap_eV": 3.417, "highest_filled_state_shares": {"O": 0.92, "Si": 0.04, "Hf": 0.0, "Ba": 0.03, "In": 0.0}, "lowest_empty_state_shares": {"O": 0.4, "Si": 0.0, "Hf": 0.6, "Ba": 0.0, "In": 0.0}, "threshold_shift_V": 0.508, "largest_force_left_eV_per_angstrom": 0.074, "dopants": {"Ba": {"effective_coordination_number": 5.93, "oxygen_bond_angstrom": 2.797, "share_of_its_oxygens_on_Si": 0.64, "share_of_its_oxygens_on_Hf": 0.5}, "In": {"effective_coordination_number": 4.29, "oxygen_bond_angstrom": 2.098, "share_of_its_oxygens_on_Si": 0.5, "share_of_its_oxygens_on_Hf": 0.5}}, "Si_O_Si_bridges": 43, "oxygens_on_one_Si": 10, "O_O_bonds": 0}, "structure_from_the_learned_potentials": {"cell_angstrom": [10.5, 10.5, 28.0], "elements": "O O O O O O Si O O O O Si O Si O O O O O O Si Si O O O Si O O Si Si O O Si O O O Si Si O O O Si O Si O Si O O O O O Si Si Si O O Si Si O Si O Si O Si O O O Si O O O Si O O O Hf O O O Hf Hf Hf O O O Hf Hf O O O O O O O O O O O Hf O O Hf O Hf O Hf O O Hf Hf O O Hf O O Hf Hf Hf O O O O O Hf Hf Hf O O O O O O Hf O O O Hf Hf O O Hf Hf O O O Ba O O In O Ba O In", "tags": "100011010110110101000100011010111101001101001011100110001101101100100010121122221211212212122221111112212112212121122112222121111212211211122212111111111", "positions_angstrom": [[0.172, 5.504, 12.877], [0.661, 9.747, 8.133], [6.392, 0.08, 5.868], [7.056, 6.276, 7.758], [9.652, 2.583, 13.527], [6.816, 3.998, 9.598], [3.548, 4.322, 8.38], [1.211, 10.41, 10.479], [1.014, 5.761, 5.51], [2.438, 8.111, 9.33], [5.25, 8.61, 13.167], [2.032, 4.522, 5.809], [4.538, 7.435, 10.827], [6.779, 10.091, 9.823], [0.21, 8.219, 6.015], [8.801, 2.228, 9.461], [8.786, 9.761, 6.858], [3.509, 5.511, 9.46], [6.623, 9.384, 8.283], [3.448, 2.837, 9.027], [7.683, 5.137, 8.689], [4.584, 8.774, 11.748], [4.848, 4.446, 7.411], [6.923, 8.059, 5.933], [3.56, 4.6, 5.157], [10.098, 6.439, 9.473], [2.624, 3.023, 14.478], [0.083, 6.417, 7.922], [1.841, 9.64, 9.215], [8.781, 2.547, 7.883], [8.258, 9.72, 10.411], [2.24, 6.563, 11.512], [1.501, 10.05, 12.03], [3.015, 9.332, 11.919], [0.452, 0.403, 5.755], [1.866, 3.921, 12.052], [10.4, 6.648, 6.312], [6.131, 1.59, 6.436], [0.521, 5.302, 10.158], [8.408, 7.896, 12.337], [1.228, 3.154, 5.36], [1.19, 5.339, 11.63], [7.602, 1.926, 6.995], [0.953, 1.858, 6.321], [10.148, 7.898, 10.16], [5.069, 4.354, 5.804], [8.584, 5.937, 9.726], [5.505, 9.755, 10.792], [7.586, 2.744, 11.825], [2.431, 1.623, 6.931], [10.278, 2.245, 7.375], [8.16, 2.04, 13.215], [7.416, 2.582, 10.238], [3.51, 1.493, 8.123], [5.62, 2.829, 5.484], [5.017, 1.381, 7.589], [6.277, 3.818, 14.875], [3.874, 3.98, 14.864], [8.871, 6.285, 5.825], [3.151, 6.916, 10.224], [7.152, 2.578, 14.396], [7.275, 6.494, 6.167], [5.076, 4.133, 13.712], [9.26, 8.709, 11.315], [2.263, 4.556, 7.421], [8.531, 4.134, 7.751], [6.532, 1.254, 9.873], [10.399, 9.663, 6.688], [6.222, 5.468, 5.412], [3.064, 0.186, 8.932], [0.071, 9.271, 12.319], [7.186, 9.444, 6.747], [9.219, 1.417, 17.072], [4.02, 10.208, 22.83], [4.133, 8.963, 18.316], [9.301, 8.017, 18.661], [9.256, 2.561, 20.829], [7.516, 7.768, 22.785], [7.522, 10.21, 22.833], [5.767, 3.809, 22.413], [5.704, 2.267, 18.594], [7.519, 1.15, 21.308], [7.209, 9.442, 15.597], [7.548, 1.294, 19.205], [4.018, 2.515, 22.78], [0.474, 0.234, 17.26], [4.022, 6.395, 21.307], [9.269, 0.031, 21.019], [2.222, 6.86, 17.217], [4.017, 4.958, 22.838], [0.852, 9.361, 18.704], [2.262, 2.555, 20.828], [0.522, 4.954, 22.843], [9.264, 7.809, 20.827], [5.771, 0.032, 21.016], [9.547, 4.396, 17.997], [0.363, 4.8, 15.471], [5.726, 6.313, 17.372], [2.464, 2.52, 18.659], [7.642, 6.605, 19.157], [1.944, 4.347, 17.974], [5.772, 9.06, 22.405], [5.765, 2.558, 20.825], [3.812, 5.407, 17.475], [7.517, 4.959, 22.842], [9.085, 2.61, 18.699], [3.358, 5.336, 15.506], [0.512, 2.512, 22.783], [9.266, 3.809, 22.417], [5.701, 7.849, 18.727], [5.771, 5.279, 21.023], [3.99, 1.296, 19.239], [7.519, 6.398, 21.313], [3.943, 6.564, 19.229], [7.925, 0.463, 13.191], [2.273, 9.057, 22.405], [0.523, 6.392, 21.31], [7.608, 10.494, 17.171], [5.047, 3.474, 15.972], [2.278, 7.804, 20.821], [7.512, 2.516, 22.785], [4.026, 7.765, 22.778], [9.27, 5.282, 21.03], [2.394, 8.101, 18.753], [4.019, 1.146, 21.305], [0.544, 5.572, 17.249], [0.432, 6.747, 19.149], [9.419, 9.371, 17.16], [0.494, 1.694, 19.07], [0.528, 7.763, 22.777], [7.319, 9.054, 18.574], [2.271, 5.277, 21.02], [9.27, 9.061, 22.41], [1.188, 9.997, 15.591], [9.234, 6.753, 17.037], [0.52, 10.204, 22.836], [7.666, 5.4, 17.413], [0.673, 3.789, 13.826], [4.251, 3.71, 18.476], [2.267, 0.029, 21.017], [0.518, 1.144, 21.31], [2.268, 3.808, 22.413], [2.164, 1.497, 16.984], [5.772, 7.807, 20.821], [1.747, 0.83, 12.965], [3.83, 2.198, 11.872], [4.518, 0.932, 14.068], [7.233, 4.948, 15.487], [6.166, 10.2, 14.03], [7.197, 3.666, 18.282], [9.404, 8.115, 14.535], [5.965, 1.092, 17.08], [2.686, 0.75, 14.923]]}, "structure_after_r2SCAN": {"cell_angstrom": [10.5, 10.5, 28.0], "elements": "O O O O O O Si O O O O Si O Si O O O O O O Si Si O O O Si O O Si Si O O Si O O O Si Si O O O Si O Si O Si O O O O O Si Si Si O O Si Si O Si O Si O Si O O O Si O O O Si O O O Hf O O O Hf Hf Hf O O O Hf Hf O O O O O O O O O O O Hf O O Hf O Hf O Hf O O Hf Hf O O Hf O O Hf Hf Hf O O O O O Hf Hf Hf O O O O O O Hf O O O Hf Hf O O Hf Hf O O O Ba O O In O Ba O In", "tags": "100011010110110101000100011010111101001101001011100110001101101100100010121122221211212212122221111112212112212121122112222121111212211211122212111111111", "positions_angstrom": [[0.206, 5.387, 12.929], [0.661, 9.747, 8.133], [6.392, 0.08, 5.868], [7.056, 6.276, 7.758], [9.608, 2.457, 13.463], [6.812, 3.986, 9.586], [3.548, 4.322, 8.38], [1.223, 10.395, 10.504], [1.014, 5.761, 5.51], [2.421, 8.104, 9.361], [5.252, 8.524, 13.172], [2.032, 4.522, 5.809], [4.524, 7.4, 10.838], [6.769, 10.057, 9.835], [0.21, 8.219, 6.015], [8.793, 2.223, 9.462], [8.786, 9.761, 6.858], [3.499, 5.513, 9.451], [6.623, 9.384, 8.283], [3.448, 2.837, 9.027], [7.683, 5.137, 8.689], [4.582, 8.73, 11.763], [4.848, 4.446, 7.411], [6.923, 8.059, 5.933], [3.56, 4.6, 5.157], [10.106, 6.409, 9.478], [2.586, 2.821, 14.485], [0.083, 6.417, 7.922], [1.838, 9.637, 9.221], [8.781, 2.547, 7.883], [8.237, 9.641, 10.416], [2.232, 6.497, 11.533], [1.477, 9.973, 12.045], [3.007, 9.284, 11.94], [0.452, 0.403, 5.755], [1.873, 3.82, 12.037], [10.4, 6.648, 6.312], [6.131, 1.59, 6.436], [0.505, 5.262, 10.185], [8.417, 7.794, 12.347], [1.228, 3.154, 5.36], [1.2, 5.252, 11.65], [7.602, 1.926, 6.995], [0.953, 1.858, 6.321], [10.153, 7.867, 10.163], [5.069, 4.354, 5.804], [8.588, 5.924, 9.728], [5.482, 9.731, 10.8], [7.541, 2.716, 11.814], [2.431, 1.623, 6.931], [10.278, 2.245, 7.375], [8.117, 1.915, 13.145], [7.397, 2.565, 10.221], [3.51, 1.493, 8.123], [5.62, 2.829, 5.484], [5.017, 1.381, 7.589], [6.238, 3.565, 14.913], [3.85, 3.742, 14.903], [8.871, 6.285, 5.825], [3.132, 6.894, 10.242], [7.114, 2.348, 14.378], [7.275, 6.494, 6.167], [5.051, 3.944, 13.761], [9.24, 8.64, 11.325], [2.263, 4.556, 7.421], [8.531, 4.134, 7.751], [6.534, 1.219, 9.869], [10.399, 9.663, 6.688], [6.222, 5.468, 5.412], [3.064, 0.186, 8.932], [0.057, 9.188, 12.318], [7.186, 9.444, 6.747], [9.172, 1.082, 17.178], [3.965, 9.833, 22.948], [4.08, 8.582, 18.456], [9.236, 7.638, 18.762], [9.201, 2.187, 20.946], [7.461, 7.393, 22.902], [7.467, 9.836, 22.95], [5.712, 3.434, 22.53], [5.659, 1.888, 18.71], [7.464, 0.776, 21.425], [7.325, 9.298, 15.53], [7.506, 0.913, 19.318], [3.963, 2.14, 22.897], [0.428, -0.094, 17.355], [3.967, 6.021, 21.424], [9.214, -0.343, 21.136], [2.158, 6.504, 17.327], [3.962, 4.584, 22.956], [0.867, 9.033, 18.779], [2.207, 2.18, 20.945], [0.467, 4.58, 22.96], [9.209, 7.434, 20.945], [5.716, -0.342, 21.133], [9.504, 4.023, 18.078], [0.361, 4.509, 15.513], [5.676, 5.94, 17.499], [2.418, 2.171, 18.764], [7.595, 6.231, 19.278], [1.892, 3.998, 18.079], [5.717, 8.686, 22.522], [5.71, 2.184, 20.942], [3.758, 5.048, 17.576], [7.462, 4.585, 22.96], [9.029, 2.251, 18.813], [3.346, 5.072, 15.603], [0.457, 2.138, 22.901], [9.211, 3.435, 22.535], [5.638, 7.468, 18.846], [5.716, 4.905, 21.14], [3.939, 0.94, 19.356], [7.464, 6.024, 21.43], [3.883, 6.171, 19.346], [7.859, 0.347, 13.033], [2.218, 8.682, 22.523], [0.468, 6.018, 21.428], [7.585, 10.156, 17.235], [5.008, 3.168, 15.987], [2.223, 7.43, 20.938], [7.457, 2.142, 22.903], [3.971, 7.391, 22.896], [9.216, 4.908, 21.148], [2.338, 7.723, 18.875], [3.964, 0.772, 21.423], [0.491, 5.214, 17.326], [0.375, 6.392, 19.258], [9.39, 9.025, 17.303], [0.446, 1.326, 19.172], [0.473, 7.389, 22.894], [7.234, 8.658, 18.578], [2.216, 4.902, 21.138], [9.215, 8.687, 22.528], [1.097, 9.774, 15.621], [9.182, 6.398, 17.14], [0.465, 9.829, 22.953], [7.621, 5.032, 17.531], [0.662, 3.608, 13.802], [4.21, 3.326, 18.524], [2.212, -0.346, 21.134], [0.463, 0.77, 21.427], [2.213, 3.434, 22.53], [2.121, 1.188, 17.07], [5.717, 7.433, 20.938], [1.693, 0.724, 13.028], [3.818, 2.01, 11.893], [4.463, 0.739, 14.123], [7.202, 4.641, 15.599], [6.186, 10.099, 14.049], [7.154, 3.301, 18.412], [9.488, 7.845, 14.531], [5.935, 0.752, 17.172], [2.622, 0.542, 14.977]]}, "run_times": ["melt and quench of 2 cells with the learned potential PET-MAD, 64 runs (153 atoms): 2,117 to 4,718 s each on 4 vCPUs (AMD EPYC, Intel Xeon).", "r²SCAN relaxation, 128 runs (153 atoms): 93 to 873 s each on 16 vCPUs (AMD EPYC, Intel Xeon).", "HSE06 single point, 4 runs (153 atoms): 339 to 853 s each on 16 vCPUs (AMD EPYC, Intel Xeon)."]}